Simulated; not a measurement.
{"film": "amorphous GeSe₂", "guest": "Be", "method": "Plane-wave PAW DFT in our DFT code, at Γ, in fixed periodic cells with one added atom of the guest. Many starts were proposed by a learned potential, and r²SCAN found every structure here, with a cutoff of 330 eV, coarse grids and a held total spin. Energies are single points at those structures, with a free spin and the program's search for lower electronic states, in r²SCAN, r²SCAN+rVV10 and PBEsol at 570 eV, and in HSE06 and DD-PBE0 at 510 eV. (The cutoffs are smooth, and the program's warnings quote their upper ends, 10% higher.) Another method may prefer another site, spin or path than r²SCAN's. DD-PBE0 is PBE0 with 1/ε∞ of exact exchange, here 0.18. A full shell with a wide gap was tested for a magnetic state only in r²SCAN. There is no spin–orbit coupling, and no thermal or zero-point term. A cell's highest filled and lowest empty Kohn–Sham levels are given where they lie at the guest, shifted for its images, which can put them outside the gap.", "cells": "The film is modelled by 6 periodic cells, with no surface, which were chosen from 10 for a low energy and a wide gap. First a learned NEP potential quenched them from the melt at a median rate of about 0.5 K/ps under 0.3 GPa, and the learned PET-MAD-S 1.6 annealed those. r²SCAN, in an earlier build of our DFT code, then aged each by keeping whichever of over 100 local disturbances lowered it, and r²SCAN+rVV10 relaxed it to zero stress. This record uses 3 of them. ", "check_against_measurements": "We found no measured energy of solution or charge level to check these against. In As₂Se₃, cells with Cu, Ag or Au are stablest at −1 at mid-gap, while tracers of all three drift as about +1 in the real glass. In HSE06, +1 lies under 0.1 eV higher (4% of the gap or less). The guest's Bader charge is nearly the same at both, so the glass holds the two further electrons. Ten ions' bonds in silica, two silicate glasses and As₂Se₃ were a mean of 3.7% from those in X-ray absorption, and mostly too long, which missed our mark of 3%. The measured ions have compensating charges nearby, which these lack, and six are in a glass of another composition.", "known_errors": "Cells scatter by a median 0.14 eV, and in 10 trials another seed's first search moved the stablest energy by a mean of 0.15 eV (each about 6% of a typical one), and at worst by 0.65 eV. In cells four times as large, 9 energies at charge +1 moved by a mean of 0.02 eV (about 1%), 16 at +2 by 0.10 eV (2%), and 10 at higher charges by 0.25 eV (5%), and at worst by 0.53 eV. About a tenth of charged sites have a potential that is centred away from the guest, and can be further off. VASP's r²SCAN, at the same structures, differed from 21 energies of solution by a mean of 0.04 eV (1.5%). A search twice as hard found a site over 0.1 eV lower for 16 of 81 charges, and ended that much higher for 3. Real films have rarer and deeper sites, and other defects, than a few small cells do, and their density may differ.", "film_alone": {"atoms_in_a_cell": {"Ge": 34, "Se": 68}, "density_g_per_cm3": 4.15, "r²SCAN_permittivity_at_Γ_as_a_median_of_three_cells": {"static": 7.86, "optical": 5.7}, "flaws_summed_over_these_cells": {"Ge with 2 bonds": 5, "Ge with 3 bonds": 3, "Se with 3 bonds": 4, "Se with 1 bonds": 1}}, "definitions": "An energy of solution is that of moving one atom from its own crystal (hcp Be, relaxed in each semilocal method on a dense mesh), or from the vacuum, to the lowest site found in a cell. Any electrons go to or from the middle of that method's gap. A real contact sets another Fermi level, and each eV higher adds the charge × 1 eV, so a negative energy needn't mean that the metal dissolves. A charge is the whole cell's, and needn't be the guest's oxidation state. Its images are corrected by Kumagai and Oba's scheme. Charges from 0 to +2 were tried. A learned potential relaxed over 100 starts in a cell, in its voids and its bonds, and at each charge r²SCAN relaxed the lowest few and some others. The guest replaces no atom, so a slow reaction with the film could end lower. A charge has values only if r²SCAN leaves no loose electron, hole or spin in the film in at least half of the cells, though the film's own bonds may take up or give a pair of electrons. A level under 0 or over the gap lies in a band. Two of the film's atoms count as bonded up to 0.33 Å over their covalent radii's sum, unless both are Si, Ge, B or P and they share two or more N, O or C neighbours. A bond is listed as broken or made only if their distance also changes by over 0.5 Å, and a metal's contacts with metals, Si or Ge aren't listed.", "stablest_charge_at_mid-gap": {"r²SCAN": "0", "r²SCAN+rVV10": "0", "PBEsol": "0", "HSE06": "0", "DD-PBE0": "0"}, "its_mean_energy_of_solution_eV": {"from_its_crystal": {"r²SCAN": -1.15, "r²SCAN+rVV10": -1.18, "PBEsol": -0.97}, "from_the_free_atom": {"r²SCAN": -4.95, "r²SCAN+rVV10": -5.07, "PBEsol": -4.95, "HSE06": -4.81, "DD-PBE0": -4.76}}, "methods_agree_on": {"the_stablest_charge": true, "the_sign_from_its_crystal": true, "the_sign_from_the_free_atom": true}, "by_charge": {"0": {"mean_from_its_crystal_eV": {"r²SCAN": -1.15, "r²SCAN+rVV10": -1.18, "PBEsol": -0.97}, "mean_from_the_free_atom_eV": {"r²SCAN": -4.95, "r²SCAN+rVV10": -5.07, "PBEsol": -4.95, "HSE06": -4.81, "DD-PBE0": -4.76}, "r²SCAN_lowest_sites": {"cell 1": {"from_its_crystal_eV": -0.94, "film's_bonds_changed": {"broken": {"Se–Se": 1}}, "neighbours_Å": "Se 2.16, Se 2.17, Se 2.38, Se 2.48", "guest's_Bader_charge_e": 1.63, "cell's_moment_μB": 0, "atoms_within_3.6_Å_of_the_guest_xyz": "Se -1.76 -1.26 -0.03; Se 0.36 1.20 -1.77; Se 0.21 1.62 1.73; Se 2.14 -1.15 0.48; Ge 1.91 0.16 2.50; Ge 0.76 -0.48 -3.33; Ge -3.41 0.27 -0.74"}, "cell 2": {"from_its_crystal_eV": -0.95, "film's_bonds_changed": {"broken": {"Se–Se": 1}}, "neighbours_Å": "Se 2.12, Se 2.17, Se 2.40, Se 2.43", "guest's_Bader_charge_e": 1.63, "cell's_moment_μB": 0, "atoms_within_3.6_Å_of_the_guest_xyz": "Se 0.89 -0.98 1.66; Se -1.03 1.88 0.31; Se 1.87 0.52 -1.40; Se -1.17 -1.52 -1.50; Ge 0.70 2.66 -0.96; Ge 0.28 -0.31 -2.97; Ge -0.82 -1.04 3.21"}, "cell 3": {"from_its_crystal_eV": -1.57, "film's_bonds_changed": {"broken": {"Ge–Se": 2, "Se–Se": 1}, "made": {"Ge–Se": 2}}, "neighbours_Å": "Se 2.08, Se 2.12, Se 2.24, Ge 2.70", "guest's_Bader_charge_e": 1.63, "cell's_moment_μB": 0, "atoms_within_3.6_Å_of_the_guest_xyz": "Se 0.81 1.68 0.91; Se -1.46 0.12 -1.54; Se 0.93 -2.04 0.07; Ge -1.12 -2.13 -1.23; Ge 2.36 0.65 2.28; Se -2.16 -0.05 2.63"}}}, "+2": {"mean_from_its_crystal_eV": {"r²SCAN": -0.16, "r²SCAN+rVV10": -0.21, "PBEsol": -0.35}, "mean_from_the_free_atom_eV": {"r²SCAN": -3.96, "r²SCAN+rVV10": -4.09, "PBEsol": -4.33, "HSE06": -3.95, "DD-PBE0": -3.93}, "r²SCAN_lowest_sites": {"cell 1": {"from_its_crystal_eV": -0.09, "charge_correction_in_that_eV": 0.59, "film's_bonds_changed": {"broken": {"Ge–Se": 1}}, "neighbours_Å": "Se 2.21, Se 2.25, Se 2.30, Se 2.39", "guest's_Bader_charge_e": 1.63, "cell's_moment_μB": 0, "atoms_within_3.6_Å_of_the_guest_xyz": "Se 0.10 -1.51 -1.61; Se -1.98 0.07 1.06; Se 1.79 -0.53 1.33; Se 0.72 2.04 -1.01; Ge 1.85 -2.34 -0.33; Ge -2.80 2.21 0.47"}, "cell 2": {"from_its_crystal_eV": 0.1, "charge_correction_in_that_eV": 0.65, "film's_bonds_changed": "none", "neighbours_Å": "Se 2.24, Se 2.25, Se 2.26, Se 2.30", "guest's_Bader_charge_e": 1.63, "cell's_moment_μB": 0, "atoms_within_3.6_Å_of_the_guest_xyz": "Se -0.61 2.15 -0.03; Se -0.68 -1.36 -1.65; Se -1.12 -0.93 1.74; Se 2.21 -0.08 0.63; Ge 0.95 -0.32 2.75; Ge -2.09 1.50 2.03; Ge 0.91 3.06 1.61"}, "cell 3": {"from_its_crystal_eV": -0.49, "charge_correction_in_that_eV": 0.66, "film's_bonds_changed": "none", "neighbours_Å": "Se 2.20, Se 2.25, Se 2.29, Se 2.32, Ge 2.75", "guest's_Bader_charge_e": 1.63, "cell's_moment_μB": 0, "atoms_within_3.6_Å_of_the_guest_xyz": "Se 0.70 1.68 -1.23; Se 0.41 -1.86 -1.21; Se -2.16 -0.01 0.74; Se 1.07 0.17 2.05; Ge 2.38 1.36 0.30; Ge -1.80 -2.15 -2.12; Se -3.31 -0.48 -1.28"}}}}, "charges_with_no_value": {"+1": "In r²SCAN much of the spin lies in the film, away from the guest, in most or all of the cells."}, "doubts": ["Some of these results are doubtful; see the notes after them."], "notes_on_the_results": {"doubts": ["No lower charge than the stablest was tried.", "At charge 0 in cell 1, the guest binds to or undoes a flaw of the cell's own (Ge with 2 bonds, Se with 3 bonds), which may hold some of the charge, and may be rarer in a real film.", "At charge 0 in cell 1, the film ends 0.15 eV lower in r²SCAN once the guest is taken out again, and that gain isn't counted.", "At charge 0 in cell 3, the guest binds to or undoes a flaw of the cell's own (Se with 1 bonds, Se with 3 bonds), which may hold some of the charge, and may be rarer in a real film.", "At charge 0 in cell 3, the film ends 0.09 eV lower in r²SCAN once the guest is taken out again, and that gain isn't counted.", "At charge +2 in cell 1, the guest binds to or undoes a flaw of the cell's own (Ge with 2 bonds, Se with 3 bonds), which may hold some of the charge, and may be rarer in a real film.", "At charge +2 in cell 3, the guest binds to or undoes a flaw of the cell's own (Se with 1 bonds), which may hold some of the charge, and may be rarer in a real film."]}, "run_times": ["the guest's starting places, by geometry alone, 3 runs: 9 to 12 s each on 4 vCPUs (AMD EPYC 9755).", "relaxations with a learned potential, and not DFT, 18 runs (103 atoms): 3 to 19 s each on one shared H100.", "relaxations at each charge, in r²SCAN at the searches' cutoff, in our DFT code, 3 runs (103 atoms): 77 to 85 s each on one H100.", "single points in r²SCAN, then r²SCAN+rVV10, then PBEsol, with the search for lower states, in our DFT code, 9 runs (102 to 103 atoms): 239 to 608 s each on 8 vCPUs (AMD EPYC, AMD EPYC 9755).", "single points in HSE06, then DD-PBE0, with the search for lower states, in our DFT code, 3 runs (102 atoms): 45 to 49 s each on one H200.", "relaxations at each charge, in r²SCAN at the searches' cutoff, in our DFT code, 2 runs (103 atoms): 17 to 156 s each on 4 vCPUs (AMD EPYC 9755).", "single points in HSE06, then DD-PBE0, with the search for lower states, in our DFT code, 6 runs (103 atoms): 22 to 61 s each on one H100.", "relaxations of the film with the guest taken out, in r²SCAN at the searches' cutoff, in our DFT code, 3 runs (102 atoms): 373 to 652 s each on 4 vCPUs (AMD EPYC 9755).", "single points in r²SCAN, with the search for lower states, in our DFT code, 2 runs (102 atoms): 190 to 224 s each on 8 vCPUs (AMD EPYC 9755).", "the free atom in r²SCAN, in our DFT code (1 atoms): 161 s on 8 vCPUs (AMD EPYC).", "the free atom in r²SCAN+rVV10, in our DFT code (1 atoms): 165 s on 8 vCPUs (AMD EPYC).", "the free atom in PBEsol, in our DFT code (1 atoms): 28 s on 8 vCPUs (AMD EPYC).", "the free atom in HSE06, in our DFT code (1 atoms): 61 s on 8 vCPUs (AMD EPYC).", "the free atom in DD-PBE0, in our DFT code (1 atoms): 47 s on 8 vCPUs (AMD EPYC 9755).", "the guest's own crystal, relaxed in r²SCAN, in our DFT code (2 atoms): 19 s on 8 vCPUs (AMD EPYC).", "the guest's own crystal, relaxed in r²SCAN+rVV10, in our DFT code (2 atoms): 23 s on 8 vCPUs (AMD EPYC).", "the guest's own crystal, relaxed in PBEsol, in our DFT code (2 atoms): 16 s on 8 vCPUs (AMD EPYC)."]}